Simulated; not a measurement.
{"formula": "CuAu2Zn6", "space_group": "Immm", "property": "electric field gradients and quadrupole couplings", "method": {"name": "r²SCAN", "program": "dft", "known_error": "These runs use's own PAW data, which differ from the ground state's."}, "notes": ["The gradients are for atoms at rest. Vzz is the tensor's principal value of largest size. A coupling is the size of eQVzz/h, for the isotope's tabulated quadrupole moment Q (Stone, IAEA, INDC(NDS)-0833, 2021). A site's number counts its element's sites in the structure's order.", "Spin–orbit coupling is left out, which can move the gradients at and beside Au. In our tests it moved some heavy elements' by next to nothing, and Bi's in Bi₂Se₃ by over half."], "caution": "Some of these results are doubtful; see the notes after them.", "values": {"sites": {"Cu": {"Vzz_1e21_V_per_m2": 3.0, "asymmetry": 0.32, "isotope": "63Cu", "quadrupole_coupling_size_MHz": 16.0, "highest_NQR_line_MHz": 8.12}, "Au": {"Vzz_1e21_V_per_m2": 16.9, "asymmetry": 0.47, "Vzz_axis": "along a", "isotope": "197Au", "quadrupole_coupling_size_MHz": 224, "highest_NQR_line_MHz": 116}, "Zn1": {"Vzz_1e21_V_per_m2": 3.21, "asymmetry": 0.64, "isotope": "67Zn", "quadrupole_coupling_size_MHz": 9.46, "highest_NQR_line_MHz": 2.66}, "Zn2": {"Vzz_1e21_V_per_m2": 4.32, "asymmetry": 0.17, "isotope": "67Zn", "quadrupole_coupling_size_MHz": 12.8, "highest_NQR_line_MHz": 3.8}}}, "structure": {"cell": {"a": 3.068, "b": 7.087, "c": 13.05}, "sites": [["Cu", "2a", 0, 0, 0], ["Au", "4i", 0, 0, 0.3344], ["Zn", "4h", 0, 0.2123, 0.5], ["Zn", "8l", 0, 0.189, 0.1619]], "relaxed_in": "r²SCAN", "starting_structure": "a calculated one from the Alexandria database"}, "ground_state": {"method": "r²SCAN", "program": "dft", "energy_above_hull_meV_per_atom": 66, "magnetic_order": "none"}, "notes_on_the_results": {"notes": ["By Löwdin's projections in the DFT code, Au's d orbitals hold 9.79 electrons, and dxy + dx²−y² − (dxz + dyz)/2 − dz² is −0.04, with z along the axis of Vzz. These counts move charge from anions to cations, so they compare only between sites with like neighbours, and to about 0.03 electron. A positive imbalance makes Vzz more positive, but uneven p orbitals, which aren't counted, often outweigh it.", "The gradient at Au is less sure than the known error says. Those of linear gold(I) were 11 to 38% too small, and those of square-planar gold(III) up to 1.9 mm/s off, most of all where the measured one is near zero.", "At Cu, Zn1 and Zn2, a coarser mesh of k-points may change the gradient by up to a quarter, or by 0.04 × 10²¹ V/m² where it is small.", "The remaining notes are on the crystal's structure and ground state.", "The crystal's relaxation began in space group C2/m with 9 atoms in the primitive cell, and ended within 0.03 Å of the higher symmetry of space group Immm."]}, "run_times": {"this_property": ["r²SCAN single point with electric field gradients (9 atoms, 3,024 k-points): 33 s on 16 vCPUs (Intel Xeon).", "r²SCAN single point with electric field gradients on a coarser k-mesh as a check (9 atoms, 1,360 k-points): 67 s on 4 vCPUs (Intel Xeon).", "r²SCAN single point (9 atoms, 640 k-points): 19 s on 16 vCPUs (AMD EPYC).", "Together these used 18 vCPU-minutes."]}}